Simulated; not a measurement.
{"formula": "Ta4CuGaC2", "space_group": "P-6m2", "property": "Bader charges", "method": {"name": "r²SCAN, with Bader's analysis of the density", "program": "our DFT code", "known_error": "In our tests on over 100 crystals, our DFT code's and VASP's mean charges of an element differed by 0.01 e in the median, and by about 0.3 e at most, in perchlorates, where our DFT code's match a calculation with all the electrons."}, "notes": ["Sites are numbered by element in the order of the structure's list, and are given only where an element's atoms differ by 0.05 e or more.", "A Bader charge is not an oxidation state: in a salt it's usually smaller, and in an alloy it also counts how the atoms share the space.", "Our own script averages the atoms' charges, and gives any maximum of the density on a bond between two like atoms of a non-metal or metalloid to those atoms.", "Electrons between the atoms, as in an electride, count as an atom's unless the density has a maximum there.", "The values leave out spin–orbit coupling."], "values": {"mean_charges_e": {"Ta": 1.4, "Cu": -0.86, "Ga": -0.68, "C": -2.02}, "charges_of_unlike_sites_e": {"Ta1": 1.33, "Ta2": 1.46}, "mean_basin_volumes_Å3": {"Ta": 13.6, "Cu": 17.0, "Ga": 18.5, "C": 10.9}}, "structure": {"cell": {"a": 3.112, "c": 13.302}, "sites": [["Ta", "2g", 0, 0, 0.3375], ["Ta", "2h", "1/3", "2/3", 0.1538], ["Cu", "1a", 0, 0, 0], ["Ga", "1d", "1/3", "2/3", 0.5], ["C", "2i", "2/3", "1/3", 0.2441]], "relaxed_in": "r²SCAN", "starting_structure": "a calculated one from the Open Quantum Materials Database"}, "ground_state": {"method": "r²SCAN", "program": "our DFT code", "energy_above_hull_meV_per_atom": 114, "magnetic_order": "none"}, "run_times": {"this_property": ["Our DFT code, r²SCAN single point with Bader charges (8 atoms, 1,024 k-points): 42 s on 4 vCPUs (AMD EPYC)."]}}